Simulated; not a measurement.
{"material": "amorphous In₈₅W₁₅ oxide", "family": "amorphous oxide semiconductors", "design": {"base": "In", "second": "W", "second_percent": 15, "third": null, "third_percent": 0, "fourth": null, "fourth_percent": 0}, "nominal_atomic_percent": {"In": 31.19, "O": 63.3, "W": 5.5}, "method": "One cell of this glass, which learned potentials quenched from the melt and DFT then relaxed. One cell's values scatter about the glass's. Springs kept the hot anions from pairing. So fast a quench leaves more disorder than a real glass has, and the composition may really crystallise or unmix. VASP then calculated the cells in r²SCAN+rVV10 at one k-point, without spin. A cell counts as relaxed if no force is over 0.15 eV/Å. A learned potential proposes how the ions follow a strain or a field, and directions in which it slides are pinned. That can leave one cell's modulus a fifth too high. The moduli are Voigt's averages, an upper bound. Neighbours are counted within 1.32 times the cation's usual distance to its three nearest anions, and their means are over the cations. The mean bond length averages each kind of bond's median. The formation energy is from the elements' crystals and molecules, whose runs had their own cutoff and k-meshes, with no correction. The electrons' responses are plain r²SCAN's. The spectrum is of independent electrons on a finer mesh, with the empty bands raised by HSE06's shift. Tauc's line is fitted where α is 30,000 to 200,000 per cm, and no gap is given where it ends well below the cells' lowest transitions. The index is at 633 nm, from ε∞ in a finite field, with that spectrum's dispersion.", "check_against_measurements": {"summary": "Against measurements on dense films and bulk glasses of oxides and oxynitrides, this method's mean error, and its root-mean-square error in a change, were: density 1% low and 5% (45 cases); Young's modulus 18% low and 21% (29 cases); index 1% high and 3% (34 cases); dielectric constant κ 3% low and 37% (76 cases); Tauc gap 13% low and 23% (31 cases, and 1 with no value). Over amorphous materials of all sorts, they were 1% high and 2% for 50 bond lengths, and 1% high and 13% for 53 coordination numbers. No formation energy or thermal conductivity was compared.", "properties": {"density": {"bar": "met", "least_change_taken_as_resolved": "12%"}, "Young's modulus": {"bar": "missed, with an error in a change of 21% (23% among films), against a bar of 11% and 64% for predicting no change", "least_change_taken_as_resolved": "26%"}, "refractive index": {"bar": "missed, with an error in a change of 4.1% among films, against a bar of 3.5% and 19% for predicting no change", "least_change_taken_as_resolved": "7%"}, "dielectric constant κ": {"bar": "missed, with an error in a change of 37% (45% among films), against a bar of 15% and 90% for predicting no change", "least_change_taken_as_resolved": "57%"}, "mean bond length": {"bar": "missed, with an error in a change of 2.7% among films, against a bar of 2% and 22% for predicting no change", "least_change_taken_as_resolved": "4%"}, "mean coordination number": {"bar": "missed, with an error in a change of 13% (15% among films), against a bar of 10% and 69% for predicting no change", "least_change_taken_as_resolved": "17%"}}}, "atoms_in_the_cell": {"In": 32, "O": 63, "W": 5}, "density_g_per_cm3": 6.871, "youngs_modulus_gpa": 101.392, "mean_coordination": 5.432, "mean_bond_length_angstrom": 2.118, "formation_energy_ev_per_atom": -1.856, "bulk_modulus_gpa": 97.894, "shear_modulus_gpa": 38.193, "failures": [], "structure_from_the_learned_potential": {"cubic_cell_side_angstrom": 11.09, "positions_angstrom": {"In": [[1.359, 7.155, 10.983], [5.757, 10.857, 8.17], [4.302, 5.261, 9.547], [4.731, 8.435, 10.158], [0.764, 3.535, 3.923], [5.672, 2.925, 3.47], [8.405, 8.49, 5.178], [0.919, 1.931, 6.793], [0.196, 7.283, 3.447], [5.285, 0.297, 0.841], [0.19, 10.998, 3.965], [9.335, 5.185, 10.083], [7.516, 7.471, 8.343], [8.042, 10.372, 10.667], [1.179, 4.007, 10.706], [9.042, 7.671, 1.039], [2.624, 9.259, 2.482], [8.006, 2.431, 6.105], [2.195, 5.562, 6.169], [10.05, 1.891, 9.261], [6.66, 2.718, 9.614], [2.836, 1.78, 2.037], [2.854, 1.707, 9.449], [6.447, 5.728, 5.05], [10.615, 7.403, 8.265], [5.893, 8.646, 2.604], [9.306, 10.776, 7.133], [0.485, 10.482, 0.397], [7.977, 0.125, 3.366], [8.89, 5.115, 3.152], [10.098, 5.141, 6.218], [6.467, 5.6, 1.052]], "O": [[4.597, 6.367, 1.772], [3.265, 6.934, 10.158], [3.091, 3.704, 10.154], [9.412, 10.48, 4.968], [0.77, 3.933, 6.146], [2.029, 5.354, 1.144], [9.133, 8.671, 7.26], [1.842, 8.972, 0.587], [0.465, 6.694, 6.49], [10.36, 3.732, 0.284], [9.366, 11.056, 9.209], [3.526, 4.281, 7.397], [7.098, 10.601, 1.516], [6.758, 4.817, 3.049], [9.029, 7.362, 9.933], [2.512, 4.837, 4.183], [8.365, 4.439, 5.278], [7.025, 9.54, 4.06], [10.969, 7.009, 1.416], [4.771, 1.243, 2.659], [7.316, 1.884, 4.219], [5.227, 4.101, 5.241], [8.56, 5.488, 1.017], [9.037, 7.319, 3.51], [2.559, 0.876, 7.544], [9.833, 3.235, 3.07], [5.856, 4.297, 10.657], [1.116, 2.885, 1.93], [1.031, 1.609, 4.728], [9.883, 0.696, 2.529], [7.328, 7.057, 6.273], [10.801, 5.388, 4.108], [2.814, 9.323, 6.488], [8.182, 2.28, 1.029], [3.778, 6.895, 6.295], [3.894, 10.006, 8.854], [4.021, 9.493, 4.027], [2.462, 7.131, 3.125], [1.2, 8.568, 8.771], [4.543, 9.356, 1.107], [0.352, 5.79, 9.766], [4.436, 1.755, 5.779], [9.678, 9.613, 0.635], [5.512, 9.256, 6.581], [4.837, 2.04, 8.49], [0.913, 9.111, 3.864], [4.012, 3.83, 2.411], [5.324, 7.371, 4.304], [3.517, 1.116, 0.188], [6.68, 9.278, 9.376], [1.617, 0.04, 2.232], [0.854, 2.651, 8.944], [7.335, 0.615, 7.113], [9.856, 1.846, 6.99], [6.56, 3.436, 7.358], [0.472, 10.597, 7.073], [8.587, 3.327, 9.36], [9.219, 5.772, 7.979], [6.446, 0.728, 10.157], [10.748, 1.267, 0.147], [1.486, 10.989, 9.644], [5.753, 6.743, 9.218], [6.931, 7.666, 1.108]], "W": [[3.181, 5.515, 2.483], [4.266, 8.517, 5.584], [9.864, 2.297, 1.469], [1.942, 10.098, 8.054], [4.802, 3.067, 6.837]]}}, "structure_relaxed_by_dft": {"cubic_cell_side_angstrom": 11.062, "positions_angstrom": {"In": [[1.363, 7.152, 10.936], [5.738, 10.836, 8.149], [4.273, 5.23, 9.51], [4.742, 8.4, 10.167], [0.787, 3.544, 3.885], [5.716, 2.94, 3.388], [8.376, 8.454, 5.165], [0.92, 1.936, 6.779], [0.22, 7.274, 3.438], [5.305, 0.292, 0.829], [0.186, 10.99, 3.956], [9.332, 5.173, 10.048], [7.497, 7.447, 8.329], [8.04, 10.32, 10.63], [1.172, 3.962, 10.782], [9.035, 7.657, 1.038], [2.634, 9.271, 2.479], [7.985, 2.432, 6.093], [2.188, 5.556, 6.167], [10.022, 1.866, 9.231], [6.637, 2.711, 9.554], [2.866, 1.795, 2.028], [2.849, 1.703, 9.435], [6.427, 5.703, 5.038], [10.588, 7.397, 8.242], [5.88, 8.584, 2.587], [9.291, 10.739, 7.095], [0.487, 10.482, 0.41], [7.934, 0.104, 3.371], [8.87, 5.115, 3.124], [10.07, 5.137, 6.193], [6.452, 5.609, 0.967]], "O": [[4.618, 6.4, 1.747], [3.262, 6.928, 10.096], [3.07, 3.688, 10.15], [9.384, 10.446, 4.943], [0.769, 3.936, 6.142], [2.06, 5.388, 1.149], [9.105, 8.638, 7.227], [1.835, 8.959, 0.604], [0.46, 6.7, 6.467], [10.288, 3.721, 0.324], [9.344, 10.995, 9.164], [3.529, 4.274, 7.405], [7.101, 10.555, 1.509], [6.737, 4.835, 3.004], [9.037, 7.375, 9.901], [2.522, 4.835, 4.181], [8.339, 4.434, 5.249], [6.983, 9.489, 4.059], [10.958, 6.975, 1.41], [4.801, 1.248, 2.639], [7.303, 1.879, 4.21], [5.236, 4.047, 5.206], [8.539, 5.491, 0.993], [9.012, 7.309, 3.482], [2.542, 0.858, 7.53], [9.817, 3.227, 3.08], [5.788, 4.22, 10.658], [1.148, 2.907, 1.87], [1.036, 1.629, 4.709], [9.833, 0.699, 2.536], [7.297, 7.026, 6.269], [10.784, 5.383, 4.084], [2.797, 9.265, 6.492], [8.053, 2.307, 1.095], [3.789, 6.857, 6.306], [3.866, 9.978, 8.844], [4.004, 9.495, 4.047], [2.482, 7.144, 3.151], [1.187, 8.546, 8.796], [4.531, 9.334, 1.114], [0.37, 5.739, 9.755], [4.3, 1.752, 5.734], [9.668, 9.593, 0.655], [5.507, 9.231, 6.577], [4.823, 1.99, 8.428], [0.908, 9.109, 3.848], [4.013, 3.839, 2.389], [5.281, 7.327, 4.284], [3.53, 1.094, 0.186], [6.648, 9.244, 9.347], [1.619, 0.079, 2.231], [0.854, 2.639, 8.956], [7.315, 0.596, 7.064], [9.834, 1.845, 6.968], [6.537, 3.409, 7.336], [0.472, 10.559, 7.048], [8.568, 3.315, 9.345], [9.195, 5.75, 7.958], [6.462, 0.722, 10.118], [10.611, 1.245, 0.152], [1.46, 10.979, 9.636], [5.805, 6.663, 9.298], [6.919, 7.674, 1.049]], "W": [[3.213, 5.54, 2.491], [4.253, 8.492, 5.58], [9.757, 2.296, 1.476], [1.946, 10.07, 8.055], [4.764, 3.039, 6.786]]}}, "run_times": ["melt and quench on the learned potential PET-MAD-S 1.6 (with VASP's single points, to correct its pressure), 5 runs (100 to 104 atoms): 1,986 to 6,900 s each on 16 vCPUs (AMD EPYC, Intel Xeon).", "r²SCAN+rVV10 relaxation in VASP, 6 runs (100 to 104 atoms): 1,309 to 14,535 s each on 16 vCPUs (AMD EPYC, Intel Xeon).", "r²SCAN response to a field in VASP, 4 runs (100 to 104 atoms): 1,227 to 4,036 s each on 16 vCPUs (AMD EPYC, Intel Xeon).", "r²SCAN+rVV10 force constants in VASP, 4 runs (100 to 104 atoms): 999 to 2,073 s each on 16 vCPUs (AMD EPYC, Intel Xeon).", "r²SCAN+rVV10 elastic constants in VASP, 6 runs (100 to 104 atoms): 1,364 to 2,264 s each on 16 vCPUs (AMD EPYC, Intel Xeon).", "HSE06 levels in VASP, 4 runs (100 to 104 atoms): 266 to 550 s each on 16 vCPUs (AMD EPYC).", "r²SCAN optical spectrum in VASP, 4 runs (100 to 104 atoms): 1,418 to 1,960 s each on 16 vCPUs (AMD EPYC).", "melt and quench on the learned potential PET-MAD-S 1.6 (100 atoms): 3,240 s on 16 vCPUs (Intel Xeon)."]}